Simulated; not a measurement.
{"formula": "Ba4SrO5", "space_group": "I4/m", "property": "point defect", "of": {"defect": "Li on Sr's site"}, "method": {"name": "HSE06 supercell at one k-point, with the atoms held where r²SCAN left them after a search in PBEsol, and corrected for its size", "program": "VASP 6.6.1, with our DFT code for the band gap and the permittivities, and pydefect 0.10.1 for the correction", "known_error": "Only two deep acceptors' levels were checked, which were 0.06 and 0.13 eV deeper than measured."}, "notes": ["Charges from +3 to −1 were calculated, in a supercell of 50 atoms whose images lie 10.2 Å apart. There, at one mean-value k-point, away from Γ, VASP relaxed 13 defect structures with PBEsol, and then, with r²SCAN, the best at each charge that the defect held. A relaxation stops, often at its first step in the second functional, once it is predicted to gain under 4 meV more in the first or 8 meV in the second, and that gain is counted. One that runs out of steps may have up to 50 meV left. The size correction (after Kumagai and Oba) uses a static permittivity of 44 to 67 by axis.", "The remaining notes are on the crystal's structure and ground state.", "The gap in r²SCAN is typically 20 to 30% too narrow, by our tests."], "caution": "Some of these results are doubtful; see the notes after them.", "values": {"host_band_gap_eV": 3.49, "stable_charges": [1, -1], "transition_levels": [{"charges": "+1/-1", "above_valence_band_eV": 0.62, "below_conduction_band_eV": 2.87}]}, "structure": {"cell": {"a": 8.648, "c": 5.472}, "sites": [["Ba", "8h", 0.2024, 0.3985, 0], ["Sr", "2a", 0, 0, 0], ["O", "2b", 0, 0, 0.5], ["O", "8h", 0.0953, 0.7137, 0]], "relaxed_in": "r²SCAN", "starting_structure": "a calculated one from the Alexandria database"}, "ground_state": {"method": "r²SCAN", "program": "our DFT code", "energy_above_hull_meV_per_atom": 15, "magnetic_order": "none"}, "notes_on_the_results": {"notes": ["VASP then ran HSE06 on four of the defect's structures and on the perfect cell, with the atoms held. Those are the states that were stable in r²SCAN or might become so, and the hybrid hasn't tested any other charge. The valence-band top is the perfect cell's highest level, moved by r²SCAN's step from its k-point to the true top, and the gap of 3.5 eV is HSE06's by our DFT code.", "As the Fermi level rises through the gap, the defect's charge goes from +1 to −1. (+1/−1) lies 0.62 eV above the valence-band top and 2.87 eV below the conduction-band bottom. It takes more than one electron at once (negative U), and there the charge 0 lies 0.37 eV higher.", "Counting from the valence-band top, the study from r²SCAN's energies, in the same gap, has (+1/−1) at 0.59 eV.", "At a charge of −1, it has 2 O at 1.95 Å, where Sr had 6 O at 2.61 to 2.74 Å (of which 4 O are now 3.04 to 3.60 Å away), and lies 0.9 Å off the site. At a charge of +1, it has 3 O at 2.01 to 2.15 Å, where Sr had 6 O at 2.61 to 2.74 Å (of which 3 O are now 3.17 to 3.38 Å away), and lies 0.7 Å off the site, and one O atom has moved 2.6 Å off its site.", "At a charge of +1, HSE06 leaves a force of 0.7 eV/Å, net of any in the perfect cell, on an atom, so that state might gain up to some tenths of an eV by relaxing.", "Places off the site weren't searched at a charge of −1, and so small an ion may lie lower at one. This Li has no valence electron left to give once the defect's charge is −1, so at +1 the further holes are on the host's atoms, some of which may have formed a new bond. Only the nearest neighbours are listed, so longer bonds may be left out.", "HSE06 often makes so wide a gap too narrow, by a few tenths of an eV or, in the widest, by over 2 eV, so levels may lie further from one edge or both than is given, and one just inside the true gap may be missed."]}, "run_times": {"this_property": ["Our DFT code, r²SCAN single point (10 atoms, 45 k-points): 5 s on 4 vCPUs (AMD EPYC).", "Our DFT code, HSE06 single point with band energies (10 atoms, 45 k-points, bands at 2 k-points): 31 s on 16 vCPUs (AMD EPYC).", "Our DFT code, r²SCAN single point with band energies (10 atoms, 6×6×6 k-mesh, bands at 4 k-points): 8 s on 4 vCPUs (AMD EPYC).", "Our DFT code, r²SCAN DFPT Γ-point phonons, permittivity and Born charges with their ground state (10 atoms, 96 k-points, further k-points of its own for the field's response): 28 s on 16 vCPUs (AMD EPYC).", "pydefect, finite-size charge corrections, 23 runs: 2 to 4 s each on 4 vCPUs (AMD EPYC), summing to 73 s.", "Its runs, timed or not, include those on the perfect crystal, and the semilocal search for the defect's structures."]}}